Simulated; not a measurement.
{"step": "Co(CO)4* → Co(CO)3* + CO*", "covered_by": "Cl*, 8 in the cell, or 6.8 a nm²", "face": "CoSi(100)", "about": "Part of a network of reactions for the thermal atomic layer deposition of CoSi on itself. The slab was cut from the crystal at rev-vdW-DF2's lattice (a = 4.419 Å), and is 7.5 Å thick, with its lowest 50% of atoms held and Co and Si outermost. In rev-vdW-DF2 it had the lowest surface energy, by only 1 to 3%, of 29 endings of 6 low-index faces that aren't polar, each in its smallest cell, at chemical potentials midway between those of the film's equilibria with its two neighbouring solids. In rev-vdW-DF2's tests of this slab with Cl, CO and an adatom, a finer k-mesh than the energies' moved an energy of adsorption by up to 0.008 eV (0.5%), a wider cell (where the site was the same) by 0.005 eV (0.3%), and more held layers by 0.01 eV (0.7%), where the percentages are of those energies' mean size. The clean slab has no moment in rev-vdW-DF2, but r²SCAN+rVV10 has a magnetic state that is 20 meV an atom lower, which isn't used.", "method": "Plane-wave PAW DFT in our DFT code. rev-vdW-DF2 made the structures and vibrations, from starts that learned potentials proposed, and r²SCAN+rVV10, optB88-vdW and RPBE are single points on those structures. optB88-vdW is close kin to rev-vdW-DF2, so their agreement shows little. RPBE has no dispersion, so it binds large fragments too weakly, to the slab and to each other. A star marks what is adsorbed. Energies are electronic, with no zero-point energy unless they say so. PET-MAD ran with D3 dispersion. The slab is Co48Si48, with its lowest 48 atoms held, in a cell of 1.17 nm² by 25 Å, with a dipole correction. Its k-mesh is 2×2 shifted for structures and 3×3 for energies, which are extrapolated from a Gaussian smearing of 0.2 eV. Each energy had a search for lower electronic states. rev-vdW-DF2's also tested for a magnet, and the other methods have spin only where it found one. In a bond or a structure the slab's atoms are marked (s) and the layer's (l), and z is from the slab's highest atom under the layer alone. Atoms count as bonded within 1.22 times the sum of their covalent radii plus 0.1 Å, and hollows of different stacking aren't told apart. Wavenumbers are with the slab held still, so by the reduced mass the stretch of a bond to one of its atoms is too low, by up to about half where that atom is much the lighter. The layer is held still too, so the stretch of a heavy atom's bond to one of its light atoms can be several times too low. The layer's copies are spectators, and whatever the equation names is added to them. Every structure has that same count, which stay whole on the slab but are arranged anew, and its energy is taken against the layer alone, as its own search arranged it, which needn't be the lowest way. What is added can squeeze the spectators into the rest of a small cell, which can cost more than on a wide face at this coverage. Only a metal atom that is added, bare or in a complex, may bond to spectators, and not if one of its ligands is their like. Any other bond to one counts as another species, and so as another step. Whether such a layer would form, or last at a process's temperature, isn't tested here. Each reactant and product is at its lowest found, in a cell of its own with the whole layer. But Co(CO)4* was sought by landing the free molecule, so a lower form may lie behind a barrier. A path may pass through such a form, and the values still count from the given one.", "the_layer_alone_in_rev-vdW-DF2": {"copies_by_their_bonds": {"Cl to 1 Co and 1 Si": 4, "Cl to 1 Co": 2, "Cl to 1 Si": 2}}, "search": "The learned potential PET-MAD began 18 scans and 40 guesses with the bonds half made, tried tops in 64 further arrangements of the spectators, and refined the lowest. DFT tried 1 of its lowest paths, and a lower one may exist. Moves between sites, of the spectators too, are taken to be faster than the step.", "known_errors": ["Against 15 barriers of small molecules on Ru, Rh, Ir and NiAl, derived from measurements (three are those of functionals that match molecular beams, one of them RPBE), the mean absolute error was 0.41 eV (46% of the mean size) in rev-vdW-DF2, 0.50 (55%) in r²SCAN+rVV10, 0.35 (39%) in optB88-vdW and 0.16 (18%) in RPBE. On average rev-vdW-DF2 put the 7 from the gas 0.56 eV (77%) too low, the 5 splittings on the surface 0.29 eV (31%) too low and the 3 recombinations 0.28 eV (22%) too high. In rev-vdW-DF2, 29 differences between them of over 0.2 eV (0.87 on average) were 58% off, and 86% had the right sign. So rev-vdW-DF2 missed our pass mark (0.2 eV and 25%, with differences under 50% off and 85% right in sign). RPBE met it. Trends between faces are barely tested. No measured case had a halogen, a precursor or a large ligand, or was on Mo or a silicide.", "In all 26 whole reactions that were checked against tabulated enthalpies (of metal halides, carbonyls and RuO₄), all four methods put the way from the gaseous precursor to the film too far uphill, by a mean 1.6 to 1.9 eV a molecule (47% to 57% of the mean size). Their spread doesn't show this error, and how it's shared among the steps is unknown.", "That check is of clean faces. Among spectators only two values were checked, water's binding among O on Ru and CO's barrier to burning among O on Rh (with 0.44 of a layer, against the measured 0.5), and the mean absolute error was 0.18 eV (20% of the mean size) in rev-vdW-DF2, 0.33 (37%) in r²SCAN+rVV10, 0.18 (21%) in optB88-vdW and 0.27 (30%) in RPBE. These are too few for a pass.", "A lower arrangement may exist. A fragment that is no step's reactant has seldom had such a start.", "Of 161 random states and tops on covered faces, a search twice as long from another seed found one lower by over 0.1 eV for 29 (18%), by 1.12 eV at most, and only a higher one for 25. It found one for 1 of the 2 that had none.", "In 14 random cases with no spin in the narrower cells, VASP's r²SCAN+rVV10 gave the saddles' heights over their two ends within 0.008 eV of this program's on average (1.0% of their mean size), and 0.04 eV at worst."], "outcome": "The top is a saddle that was converged on DFT's forces, with a negative curvature along its mode. DFT relaxations from its two sides gave the structures before and after it. Those could stop at 0.05 eV/Å, so either may be a shelf and no true minimum.", "top_above_the_free_molecule_eV": {"covered": {"rev-vdW-DF2": -1.85, "r²SCAN+rVV10": -2.06, "optB88-vdW": -1.83, "RPBE": 0.87, "range": "2.93 eV, 177% of their mean size (0.23 eV without RPBE)", "signs": "differ, but only by RPBE's"}, "clean": {"rev-vdW-DF2": -2.81, "r²SCAN+rVV10": -3.01, "optB88-vdW": -2.76, "RPBE": -1.41}}, "rise_of_the_top_from_the_clean_face_eV": {"rev-vdW-DF2": 0.97, "r²SCAN+rVV10": 0.95, "optB88-vdW": 0.93, "RPBE": 2.28, "range": "1.35 eV, 105% of their mean size (0.04 eV without RPBE)", "signs": "agree"}, "entrance": "PET-MAD pressed the molecule through the layer onto the slab and lifted it off in several ways, and DFT relaxed only the highest point of the lowest one or two, with the height of its centre held and springs that keep its bonds from stretching far, which can raise it. A point whose layer then moved by over 0.8 Å is passed over, so the easiest way in may be lower. It lay 3.2 Å from the slab, and at -0.43 eV against the free molecule in rev-vdW-DF2. So no clear barrier over the gas was seen, but the potential may hide one further in. In rev-vdW-DF2 it takes 0.8 eV/Å to hold it there, so it's on a steep slope, and the top lies elsewhere. The layer moved by up to 0.5 Å in that relaxation, so a point further in may lie higher.", "in_rev-vdW-DF2": {"apart": {}, "along_the_path": {"before": {"eV_against_the_top_on_the_structures_mesh": -0.03, "parting_Co1–C2_Å": 2.04, "bonded": "Co to 2 Co and 1 Si; C to 1 Co (×3); O to 1 Si; Co to a spectator's Cl"}, "top": {"eV_against_the_top_on_the_structures_mesh": 0.0, "parting_Co1–C2_Å": 2.31, "bonded": "Co to 3 Co and 1 Si; C to 1 Co (×3); O to 1 Si; Co to a spectator's Cl"}, "after": {"eV_against_the_top_on_the_structures_mesh": -0.04, "parting_Co1–C2_Å": 2.67, "bonded": "Co to 2 Co and 1 Si; C to 1 Co (×3); O to 1 Si; Co to a spectator's Cl"}}, "at_the_top": {"bonds_to_the_slab_Å": {"Co1–Si(s)": [2.22], "Co1–Co(s)": [2.58, 2.71, 2.79], "C2–Co(s)": [1.79], "C6–Co(s)": [1.83], "O7–Si(s)": [1.75], "C8–Co(s)": [1.81]}, "own_bonds_Å": {"Co1–C2": 2.31, "C2–O3": 1.16, "Co1–C4": 1.79, "C4–O5": 1.14, "Co1–C6": 1.76, "C6–O7": 1.26, "Co1–C8": 2.3, "C8–O9": 1.16}, "bader_charge_e": -0.97, "bader_charges_e": {"Co1": 0.47, "C2": 0.84, "O3": -1.09, "C4": 1.03, "O5": -1.08, "C6": 0.46, "O7": -1.35, "C8": 0.84, "O9": -1.08}, "work_function_eV": {"the_layer_alone": 6.11, "with_it": 5.98}, "to_the_nearest_spectators_Å": ["Co1–Cl(l) 2.31", "O7–Cl(l) 2.75", "O7–Cl(l) 2.77"], "structure_Å": "Co1 0.00 0.00 1.41; C2 -1.80 1.43 1.57; O3 -2.17 1.73 2.63; C4 0.37 0.47 3.10; O5 0.60 0.77 4.18; C6 1.12 1.14 0.69; O7 1.88 1.95 1.30; C8 1.64 -1.60 1.59; O9 2.11 -1.73 2.64; Co(s) 0.65 0.64 -1.00; Si(s) -1.00 -1.10 -0.23; Co(s) 1.37 -1.83 -0.18; Co(s) -1.76 1.27 -0.22; Si(s) 3.01 3.14 0.71; Cl(l) -1.57 -1.61 1.97; Cl(l) 4.54 2.24 1.94; Cl(l) 2.05 4.63 1.96"}}, "notes": ["In rev-vdW-DF2 the minimum just before the top lies 0.47 eV below the lowest state that the reactant's own search found, so no energy or rate is taken from that state.", "The clean face's top is no saddle."], "notes_on_the_results": {"doubts": ["The top, with the layer, moves an atom of the slab by about 1.5 Å, so it doesn't simply lie on the face as that was cut."]}, "run_times": ["a search for a fragment's layers with the learned potential PET-MAD (114 atoms): 3,923 s on 16 vCPUs (AMD EPYC).", "anneals by molecular dynamics, and relaxations with a learned potential, and not DFT (104 atoms): 164 s on one shared H100.", "relaxations with a learned potential, and not DFT (104 atoms): 1 s on one shared H100.", "rev-vdW-DF2 relaxation of a slab in our DFT code, 5 runs (104 atoms): 70 to 177 s each on 16 vCPUs (AMD EPYC).", "rev-vdW-DF2 single point on a slab in our DFT code, with a search for lower electronic states, 3 runs (104 to 113 atoms): 36 to 637 s each on 16 vCPUs (AMD EPYC).", "a search for a fragment's poses with the learned potential PET-MAD (105 atoms): 2,610 s on 16 vCPUs (AMD EPYC).", "a search for a step's saddles with the learned potential PET-MAD, 2 runs (105 to 113 atoms): 2,399 to 3,470 s each on 16 vCPUs (AMD EPYC).", "a search for a fragment's poses among spectators with the learned potential PET-MAD (113 atoms): 1,786 s on 16 vCPUs (Intel Xeon).", "rev-vdW-DF2 search for a saddle and its ends in our DFT code, with the learned potential PET-MAD choosing the steps, 2 runs (113 atoms): 270 to 434 s each on 16 vCPUs (AMD EPYC).", "r²SCAN+rVV10 single point on a slab in our DFT code, with a search for lower electronic states, 2 runs (104 to 113 atoms): 166 to 300 s each on 16 vCPUs (AMD EPYC).", "optB88-vdW single point on a slab in our DFT code, with a search for lower electronic states, 2 runs (104 to 113 atoms): 77 to 218 s each on 16 vCPUs (AMD EPYC, Intel Xeon).", "RPBE single point on a slab in our DFT code, with a search for lower electronic states, 2 runs (104 to 113 atoms): 56 to 109 s each on 16 vCPUs (AMD EPYC, Intel Xeon).", "rev-vdW-DF2 force constants of an adsorbate by finite differences in our DFT code, 2 runs (113 atoms): 539 to 600 s each on 16 vCPUs (AMD EPYC)."]}